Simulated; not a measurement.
{"formula": "Bi9I2", "space_group": "P2_1/m", "property": "relaxed structure and formation energy", "method": {"name": "r²SCAN+rVV10", "program": "dft", "known_error": "On crystals of molecules or chains in our tests, it missed measured formation enthalpies by 0.07 eV per atom and volumes by 3% on average. Its competing phases and elements may have used any of our builds. Put on one zero, their energies agreed within 0.13 meV per atom in nine of ten, but about one magnetic run in fifty ended in another state."}, "notes": ["A learned potential took the relaxation's first steps, and DFT finished it. No distortion of lower symmetry was looked for, except any that an order of spins or orbitals brings, so the crystal may be unstable against one.", "The hull is built from a list of measured and predicted phases of these elements, in the same method. Most of those were relaxed by a learned potential and then loosely by DFT, which in a few left the potential's cell as it was.", "Without spin–orbit coupling, which lowers free atoms of Tl, Pb, Bi and Po, the cohesive energy is too high.", "The states at the Fermi level are averaged over about 0.1 eV.", "A label such as Bi1 counts that element's sites, in the structure's order.", "Our list of phases has no other structure of this formula, so none was compared."], "values": {"formation_energy_eV_per_atom": -0.113, "energy_above_hull_meV_per_atom": 12, "cohesive_energy_eV_per_atom": 2.46, "band_gap_eV": 0.0, "states_at_fermi_level_per_eV_per_atom": 0.26, "unenhanced_sommerfeld_coefficient_mJ_per_K2_per_mol_of_atoms": 0.61, "density_g_per_cm3": 8.69, "volume_Å3_per_atom": 37.1, "magnetic_order": "none", "formation_energy_with_spin_orbit_eV_per_atom": -0.112, "band_gap_with_spin_orbit_eV": 0.0, "states_at_fermi_level_with_spin_orbit_per_eV_per_atom": 0.27, "dimensions_of_bonding": 1, "is_polar": false, "nearest_neighbours_Å": {"Bi–Bi": 3.03, "Bi–I": 3.09}, "neighbours": {"Bi1 and Bi4": "3 Bi at 3.03 to 3.05 Å and 3 I at 3.60 to 3.76 Å", "Bi2, Bi3, Bi6, Bi8 and Bi9": "4 Bi (3 at 3.03 to 3.07 and 1 at 3.52 to 3.57 Å)", "Bi5": "4 Bi (2 at 3.04, 1 at 3.06 and 1 at 3.57 Å) and 2 I at 3.71 Å", "Bi7": "2 Bi at 3.06 Å and 4 I (1 at 3.09, 1 at 3.12 and 2 at 3.65 Å) [BiI₄, all to one side, with angles of 74, 83, 86 and 166°]", "I1 and I2": "6 Bi (1 at 3.09 to 3.12 and 5 at 3.60 to 3.76 Å)"}, "lowest_mixture_of_other_formulas": [{"formula": "Bi", "share_of_atoms": 0.758}, {"formula": "BiI3", "space_group": "R-3", "share_of_atoms": 0.242, "formation_energy_eV_per_atom": -0.513, "structure_is_from": "the Materials Project"}], "energy_above_that_mixture_meV_per_atom": 12}, "measured": ["Measured at an unlisted temperature: a = 13.353 Å, b = 4.383 Å, c = 15.184 Å and β = 115.06° (Doklady Akademii Nauk SSSR 310, 117, 1990; COD 1536424). The relaxed volume is 1.4% larger. In the measured cell, the relaxed fractional coordinates put every atom within 0.06 Å of its measured place.", "Measured: volume 36.59 Å³/atom (diffraction)."], "structure": {"cell": {"a": 13.35, "b": 4.41, "c": 15.326, "beta": 115.21}, "sites": [["Bi", "2e", 0.0043, 0.25, 0.3328], ["Bi", "2e", 0.1153, 0.25, 0.8104], ["Bi", "2e", 0.1998, 0.25, 0.2815], ["Bi", "2e", 0.3062, 0.25, 0.7515], ["Bi", "2e", 0.3766, 0.25, 0.1604], ["Bi", "2e", 0.5725, 0.25, 0.1062], ["Bi", "2e", 0.6824, 0.25, 0.5714], ["Bi", "2e", 0.7421, 0.25, 0.9826], ["Bi", "2e", 0.9389, 0.25, 0.9292], ["I", "2e", 0.4851, 0.25, 0.6267], ["I", "2e", 0.8369, 0.25, 0.4653]], "relaxed_in": "r²SCAN+rVV10", "before_relaxation": {"source": "a measured one from the Crystallography Open Database", "space_group": "P2_1/m", "cell": {"a": 13.353, "b": 4.383, "c": 15.184, "beta": 115.06}, "sites": [["Bi", "2e", 0.0029, 0.25, 0.3341], ["Bi", "2e", 0.115, 0.25, 0.8116], ["Bi", "2e", 0.1967, 0.25, 0.2775], ["Bi", "2e", 0.3049, 0.25, 0.749], ["Bi", "2e", 0.3763, 0.25, 0.1621], ["Bi", "2e", 0.5727, 0.25, 0.1057], ["Bi", "2e", 0.682, 0.25, 0.5721], ["Bi", "2e", 0.7405, 0.25, 0.9811], ["Bi", "2e", 0.9369, 0.25, 0.9265], ["I", "2e", 0.4833, 0.25, 0.6281], ["I", "2e", 0.8386, 0.25, 0.4631]]}}, "notes_on_the_results": {"notes": ["The values with spin–orbit coupling rest on a further run, with no atom moved. All the others leave it out. The coupling's change in the states at the Fermi level is only rough, above all near a band's edge, since its tetrahedra aren't corrected for the bands' curvature.", "Through their 3 I, Bi1 and Bi4 each share edges with 3 Bi, and corners with 9 Bi (Bi–I–Bi 72 to 177°). Through its 2 I, Bi5 shares an edge with 1 Bi, and corners with 8 Bi (Bi–I–Bi 73 to 172°). Through its 4 I, Bi7 shares edges with 5 Bi, and corners with 10 Bi (Bi–I–Bi 74 to 177°).", "The strongest bonds, judged by their lengths, form chains, and the shortest contact between those is Bi–Bi at 3.52 Å.", "The formation energy is relative to rhombohedral Bi and solid I₂.", "The relaxed crystal is itself among the listed phases, one from the Materials Project, and the Materials Project or the COD lists a sample in its space group.", "No moments survive from a start with parallel spins."]}, "run_times": {"relaxation_and_ground_state": ["The learned potential PET-MAD, first guess at the structure, which DFT may not use (22 atoms): 16 s on 4 vCPUs (AMD EPYC).", "r²SCAN+rVV10 single point, 3 runs (22 atoms): from 13 s (48 k-points, light settings) to 18 s (48 k-points, spin-polarised, light settings) on 16 vCPUs (AMD EPYC), summing to 45 s.", "r²SCAN+rVV10 relaxation, 2 runs (22 atoms): 37 s (48 k-points, 7 steps) and 41 s (120 k-points, 5 steps) on 16 vCPUs (AMD EPYC).", "r²SCAN+rVV10 single point with band energies (22 atoms, 70 k-points, bands at 109 k-points): 61 s on 16 vCPUs (AMD EPYC).", "r²SCAN+rVV10 single point with density of states (22 atoms, 36 k-points, 288-point k-mesh for the density of states): 45 s on 16 vCPUs (AMD EPYC).", "r²SCAN+rVV10+SOC single point with density of states (22 atoms, 36 k-points, 288-point k-mesh for the density of states): 2.2 min on 16 vCPUs (AMD EPYC).", "Together these used 97 vCPU-minutes."]}}